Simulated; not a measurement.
{"formula": "NbRhIrGa", "space_group": "I-4m2", "property": "Mössbauer parameters", "of": {"nucleus": "193Ir"}, "method": {"name": "r²SCAN", "program": "dft", "known_error": "These runs use's own PAW data, which differ from the ground state's."}, "notes": ["Spin–orbit coupling is left out, which can move the gradients at and beside Ir. In our tests it moved some heavy elements' by next to nothing, and Bi's in Bi₂Se₃ by over half.", "The line was fitted to shifts from −2.26 to +0.26 mm/s, so one outside that range may be further off."], "values": {"sites": {"Ir": {"isomer_shift_mm_per_s": 0.29, "quadrupole_splitting_mm_per_s": -0.47, "Vzz_1e21_V_per_m2": -3.06, "asymmetry": 0, "Vzz_axis": "along c"}}}, "structure": {"cell": {"a": 4.014, "c": 7.38}, "sites": [["Nb", "2a", 0, 0, 0], ["Rh", "2c", 0, 0.5, 0.25], ["Ir", "2d", 0, 0.5, 0.75], ["Ga", "2b", 0, 0, 0.5]], "relaxed_in": "r²SCAN", "starting_structure": "a calculated one from the Alexandria database"}, "ground_state": {"method": "r²SCAN", "program": "dft", "energy_above_hull_meV_per_atom": 11, "magnetic_order": "none"}, "notes_on_the_results": {"notes": ["The parameters are for atoms at rest. Velocities are for the γ ray of 73 keV. The splitting has the sign of eQVzz, for the ground level's tabulated quadrupole moment Q of +751 mb (Stone, IAEA, INDC(NDS)-0833, 2021).", "By Löwdin's projections in the DFT code, Ir's d orbitals hold 7.97 electrons, and dxy + dx²−y² − (dxz + dyz)/2 − dz² is −0.05, with z along the axis of Vzz. These counts move charge from anions to cations, so they compare only between sites with like neighbours, and to about 0.03 electron. A positive imbalance makes Vzz more positive, but uneven p orbitals, which aren't counted, often outweigh it.", "The isomer shift is against Ir metal, from the density at the nucleus by a straight line that is fitted to the measured shifts of 7 sites. So few sites make the known error itself unsure, and five of them are complex ions, which we calculated in salts of our own choice."]}, "run_times": {"this_property": ["r²SCAN single point with electric field gradients (4 atoms, 18,000 k-points): 4.5 min on 4 vCPUs (Intel Xeon).", "r²SCAN single point with electric field gradients on a coarser k-mesh as a check (4 atoms, 6,400 k-points): 52 s on 4 vCPUs (Intel Xeon).", "r²SCAN single point (4 atoms, 3,456 k-points): 29 s on 4 vCPUs (AMD EPYC).", "Together these used 23 vCPU-minutes."]}}